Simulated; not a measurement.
{"formula": "CuBe2GaS4", "space_group": "I-42m", "property": "Seebeck coefficient against doping and temperature", "of": {"carriers": "holes"}, "method": {"name": "Boltzmann equation at a constant relaxation time, on HSE06's bands with spin–orbit coupling, as our own script fitted them to its levels and r²SCAN's", "program": "The DFT code and BoltzTraP2 26.3.1"}, "notes": ["BoltzTraP2 interpolated the bands from 249 k-points that symmetry leaves distinct, and misses further points near the edges by about 1 meV.", "Each mass is that of one parabolic band with as many holes and the same conductivity or Seebeck coefficient.", "The values without an axis are for grains of all orientations side by side.", "While one sign of carrier conducts, the coefficient depends on how the relaxation time changes with energy, and not on its length. The second set of values has scattering in proportion to the density of states, which in doped crystals missed measurements by more, nearly always falling short, and sometimes had the wrong sign.", "Doping only moves the Fermi level in the static crystal's bands, which is crude at 10²¹ per cm³. Phonon drag and polarons are left out, and whether the crystal can be so doped or so heated isn't calculated.", "The remaining notes are on the crystal's structure and ground state.", "r²SCAN puts Cu's and Ag's filled d levels too high, so such a compound's gap is typically 0.6 to 1.1 eV too narrow, and can close."], "caution": "Some of these results are doubtful; see the notes after them.", "values": {"net_doping_per_cm3": [1e+18, 1e+19, 1e+20, 1e+21], "seebeck_coefficient_microvolt_per_K": {"300 K": [567, 370, 184, 68], "600 K": [676, 479, 286, 132], "900 K": [748, 550, 355, 180]}, "seebeck_coefficient_with_scattering_by_density_of_states_microvolt_per_K": {"300 K": [505, 308, 128, 14], "600 K": [598, 400, 208, 51], "900 K": [659, 461, 266, 93]}, "seebeck_coefficient_by_axis_microvolt_per_K": {"a": {"300 K": [570, 373, 188, 70], "600 K": [681, 483, 290, 136], "900 K": [752, 554, 359, 183]}, "c": {"300 K": [559, 362, 177, 62], "600 K": [665, 467, 275, 123], "900 K": [736, 538, 343, 170]}}, "conductivity_over_relaxation_time_1e18_per_ohm_m_s": {"300 K": [0.037, 0.37, 3.5, 27], "600 K": [0.031, 0.31, 3.0, 25], "900 K": [0.026, 0.25, 2.5, 22]}, "conductivity_over_relaxation_time_by_axis_1e18_per_ohm_m_s": {"a": {"300 K": [0.039, 0.38, 3.7, 30], "600 K": [0.033, 0.33, 3.2, 28], "900 K": [0.028, 0.28, 2.8, 25]}, "c": {"300 K": [0.033, 0.33, 3.1, 21], "600 K": [0.026, 0.26, 2.5, 19], "900 K": [0.02, 0.2, 2.0, 17]}}, "fermi_level_below_the_valence_band_top_eV": {"300 K": [-0.1, -0.04, 0.03, 0.17], "600 K": [-0.27, -0.15, -0.03, 0.14], "900 K": [-0.47, -0.29, -0.11, 0.1]}, "conductivity_mass_in_electron_masses": {"300 K": [0.76, 0.77, 0.8, 1.0], "600 K": [0.92, 0.92, 0.94, 1.1], "900 K": [1.1, 1.1, 1.1, 1.3]}, "seebeck_mass_in_electron_masses": {"300 K": [1.8, 1.8, 1.8, 2.3], "600 K": [2.1, 2.1, 2.1, 2.6], "900 K": [2.4, 2.4, 2.4, 2.7]}, "highest_power_factor_over_relaxation_time_1e10_W_per_m_K2_s": {"300 K": 13, "600 K": 44, "900 K": 72}, "doping_at_that_power_factor_per_cm3": {"300 K": 2e+20, "600 K": 1e+21, "900 K": 1e+21}, "seebeck_coefficient_at_that_power_factor_microvolt_per_K": {"300 K": 129, "600 K": 132, "900 K": 180}, "gap_of_these_bands_eV": 3.4}, "structure": {"cell": {"a": 5.076, "c": 10.202}, "sites": [["Cu", "2a", 0, 0, 0], ["Be", "4d", 0, 0.5, 0.25], ["Ga", "2b", 0, 0, 0.5], ["S", "8i", 0.2495, 0.2495, 0.1363]], "relaxed_in": "r²SCAN", "starting_structure": "a calculated one, made by putting other elements into a structure from the Materials Project or the Crystallography Open Database and relaxing it with the learned potential PET-OMat"}, "ground_state": {"method": "r²SCAN", "program": "dft", "energy_above_hull_meV_per_atom": 27, "magnetic_order": "none"}, "notes_on_the_results": {"notes": ["The bands are r²SCAN's, corrected by a fit to HSE06's own levels at 56 k-points. Near the edges the fit misses a point that is left out of it by about 10 meV, on average.", "The bands have a gap of 3.40 eV, against a gap of 2.47 eV in r²SCAN with spin–orbit coupling.", "Within 0.3 eV of their top, the valence bands have maxima at Γ (one valley, shared by 2 bands). Near the conduction band's bottom the fit misses one of HSE06's own levels by 26 meV.", "The highest power factor is sought among the dopings of 10¹⁷ to 10²¹ per cm³ that give the coefficient the carriers' own sign, and leave the Fermi level within 0.5 eV of the gap. At 600 and 900 K it is still rising at one of those limits."], "on_the_method": {"known_error": "In our only tests with gaps over 1 eV in r²SCAN, on three oxides and TiCoSb, whose gaps reach 2.2 eV, it fell short of all 14 measured coefficients, typically by a third."}}, "run_times": {"this_property": ["r²SCAN+SOC single point with band energies, 4 runs (8 atoms, 75 k-points): from 11 s (bands at 38 k-points) to 21 s (bands at 133 k-points) on 16 vCPUs (AMD EPYC), summing to 64 s.", "r²SCAN+SOC single point with band energies, 2 runs (8 atoms, 75 k-points): 18 s (bands at 13 k-points) and 19 s (bands at 12 k-points) on 4 vCPUs (AMD EPYC).", "Gaussian-process model of a hybrid's correction to the bands, 4 runs: 2 s each on 4 vCPUs (Intel Xeon), summing to 8 s.", "HSE06+SOC single point with band energies, 3 runs (8 atoms, 75 k-points, light settings): from 1.7 min to 1.9 min (both of those: bands at 13 k-points) on 16 vCPUs (AMD EPYC), summing to 5.3 min.", "BoltzTraP2, band interpolation and Boltzmann transport (8 atoms, 14 bands, 249 irreducible k-points): 9 s on 4 vCPUs (Intel Xeon).", "BoltzTraP2, band interpolation and search for valleys (8 atoms, 14 bands, 249 irreducible k-points): 4 s on 4 vCPUs (Intel Xeon).", "Together these used 1.8 vCPU-hours."]}}